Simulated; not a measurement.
{"formula": "C22H28N2O6", "space_group": "P-1", "property": "band gap", "method": {"name": "HSE06, without phonons or spin–orbit coupling, but for the values that name the coupling", "program": "dft", "known_error": ""}, "notes": ["Coordinates of k are in the reciprocal axes of the conventional cell."], "values": {"band_gap_eV": 3.1, "gap_type": "indirect", "valence_top_at": "zone-boundary point k = (0, 0.5, 0)", "conduction_bottom_at": "zone-boundary point k = (0.5, −0.5, 0)", "least_direct_gap_eV": 3.18, "least_direct_gap_at": "zone-boundary point k = (0, 0.5, 0)", "band_gap_with_spin_orbit_eV": 3.1}, "structure": {"cell": {"a": 5.406, "b": 8.91, "c": 10.797, "alpha": 97.07, "beta": 99.69, "gamma": 99.98}, "sites": [["C", "2i", 0.0188, 0.2535, 0.1837], ["C", "2i", 0.0116, 0.5629, 0.2546], ["C", "2i", 0.1234, 0.7047, 0.7272], ["C", "2i", 0.126, 0.5493, 0.6899], ["C", "2i", 0.1519, 0.5185, 0.1643], ["C", "2i", 0.1598, 0.3641, 0.1281], ["C", "2i", 0.27, 0.9697, 0.3444], ["C", "2i", 0.2755, 0.3613, 0.5627], ["C", "2i", 0.3199, 0.322, 0.0329], ["C", "2i", 0.3695, 0.9985, 0.4705], ["C", "2i", 0.4018, 0.9341, 0.2373], ["H", "2i", -0.0111, 0.316, 0.7187], ["H", "2i", -0.0205, 0.8678, 0.8412], ["H", "2i", 0.0398, 0.1324, 0.9345], ["H", "2i", 0.0692, 0.9736, 0.3153], ["H", "2i", 0.083, 0.293, 0.525], ["H", "2i", 0.2317, 0.7915, 0.6845], ["H", "2i", 0.2432, 1.0239, 0.5349], ["H", "2i", 0.2828, 0.083, 0.0302], ["H", "2i", 0.2557, 0.6072, 0.1212], ["H", "2i", 0.3199, 0.138, 0.8886], ["H", "2i", 0.305, 0.3945, 0.9586], ["H", "2i", 0.3663, 0.3131, 0.6427], ["H", "2i", 0.3884, 0.3607, 0.4883], ["H", "2i", 0.522, 0.3382, 0.0777], ["O", "2i", 0.275, 0.9294, 0.1252], ["O", "2i", 0.2651, 0.5191, 0.6004], ["O", "2i", 0.3743, 0.0908, 0.743], ["N", "2i", 0.2376, 0.1595, 0.9694]], "relaxed_in": "r²SCAN+rVV10", "starting_structure": "a measured one from the Crystallography Open Database"}, "ground_state": {"method": "r²SCAN+rVV10", "program": "dft", "energy_above_hull_meV_per_atom": 173, "band_gap_eV": 2.27, "magnetic_order": "none"}, "notes_on_the_results": {"notes": ["Spin–orbit coupling doesn't change the gap in r²SCAN on this structure, and so is taken not to change HSE06's.", "The remaining notes are on the crystal's structure and ground state.", "Its volume ends 10% smaller than in the measured structure from which it began. The calculation leaves out thermal and zero-point expansion."]}, "run_times": {"this_property": ["HSE06 single point with band energies (58 atoms, 20 k-points, bands at 6 k-points): 27 s on 32 vCPUs (Intel Xeon).", "r²SCAN single point, 2 runs (58 atoms): 7 s (20 k-points) and 16 s (84 k-points) on 16 vCPUs.", "r²SCAN single point with band energies, 3 runs (58 atoms, 20 k-points): from 11 s (bands at 45 k-points) to 21 s (bands at 15 k-points) on 16 vCPUs, summing to 48 s.", "r²SCAN+SOC single point with band energies (58 atoms, 20 k-points, with a search for the band edges over many further k-points): 17 s on 16 vCPUs (AMD EPYC).", "Together these used 38 vCPU-minutes.", "Of these, the runs added for a study of the band edges with spin–orbit coupling (methods run: r²SCAN, r²SCAN+SOC) used 23 vCPU-minutes.", "A calculation may also rest on runs that weren't added for it."]}}